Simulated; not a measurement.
{"formula": "SiTe", "space_group": "Cmc2_1", "property": "Seebeck coefficient against doping and temperature", "of": {"carriers": "holes"}, "method": {"name": "Boltzmann equation at a constant relaxation time, on r²SCAN's bands with spin–orbit coupling and without rVV10", "program": "The DFT code and BoltzTraP2 26.3.1", "known_error": "In our tests on 18 doped crystals with gaps under 1 eV in r²SCAN, it missed 76 measured coefficients by 24 μV/K in the median, and nine in ten by under 100."}, "notes": ["BoltzTraP2 interpolated the bands from 634 k-points that symmetry leaves distinct, and misses further points near the edges by about 1 meV.", "The undoped values hang on the gap, and the coefficient above all on the assumption that electrons and holes have the same relaxation time. At 300 K they hold only for a perfect crystal, since a real one's defects can outnumber so few carriers. At 300 K the coefficient can be tens of μV/K off, since the sums count no state over 18 kT from the Fermi level.", "Each mass is that of one parabolic band with as many holes and the same conductivity or Seebeck coefficient. Those are of the holes alone, and count the undoped crystal's own among them.", "The values without an axis are for grains of all orientations side by side.", "While one sign of carrier conducts, the coefficient depends on how the relaxation time changes with energy, and not on its length. The second set of values has scattering in proportion to the density of states, which in doped crystals missed measurements by more, nearly always falling short, and sometimes had the wrong sign.", "The highest power factor is sought among the dopings of 10¹⁷ to 10²¹ per cm³ that give the coefficient the carriers' own sign, and leave the Fermi level within 0.5 eV of the gap.", "Doping only moves the Fermi level in the static crystal's bands, which is crude at 10²¹ per cm³. Phonon drag and polarons are left out, and whether the crystal can be so doped or so heated isn't calculated.", "The remaining notes are on the crystal's structure and ground state.", "Without spin–orbit coupling, a narrow gap in r²SCAN+rVV10 of a compound of Sb, Te, Hg or Tl can be too wide as well as too narrow."], "caution": "Some of these results are doubtful; see the notes after them.", "values": {"net_doping_per_cm3": [1e+18, 1e+19, 1e+20, 1e+21], "seebeck_coefficient_microvolt_per_K": {"300 K": [564, 369, 199, 71], "600 K": [530, 483, 292, 119], "900 K": [-97, 326, 336, 151]}, "seebeck_coefficient_with_scattering_by_density_of_states_microvolt_per_K": {"300 K": [444, 251, 94, 55], "600 K": [62, 382, 209, 98], "900 K": [-347, -118, 265, 132]}, "seebeck_coefficient_by_axis_microvolt_per_K": {"a": {"300 K": [575, 382, 222, 83], "600 K": [410, 501, 311, 123], "900 K": [-243, 197, 343, 153]}, "b": {"300 K": [548, 355, 196, 72], "600 K": [510, 479, 289, 111], "900 K": [-98, 312, 324, 134]}, "c": {"300 K": [566, 372, 198, 68], "600 K": [554, 482, 290, 120], "900 K": [-57, 353, 337, 155]}}, "conductivity_over_relaxation_time_1e18_per_ohm_m_s": {"300 K": [0.05, 0.5, 4.6, 34], "600 K": [0.045, 0.39, 3.8, 32], "900 K": [0.37, 0.45, 3.4, 30]}, "conductivity_over_relaxation_time_by_axis_1e18_per_ohm_m_s": {"a": {"300 K": [0.013, 0.13, 1.2, 12], "600 K": [0.015, 0.12, 1.2, 11], "900 K": [0.2, 0.17, 1.1, 10]}, "b": {"300 K": [0.03, 0.29, 2.5, 19], "600 K": [0.025, 0.21, 2.1, 17], "900 K": [0.2, 0.25, 1.8, 16]}, "c": {"300 K": [0.11, 1.1, 10, 70], "600 K": [0.095, 0.83, 8.0, 67], "900 K": [0.7, 0.94, 7.2, 64]}}, "undoped_seebeck_coefficient_microvolt_per_K": {"300 K": -388, "600 K": -222, "900 K": -156}, "undoped_seebeck_coefficient_with_scattering_by_density_of_states_microvolt_per_K": {"300 K": -840, "600 K": -502, "900 K": -352}, "undoped_seebeck_coefficient_by_axis_microvolt_per_K": {"a": {"300 K": -784, "600 K": -406, "900 K": -282}, "b": {"300 K": -487, "600 K": -246, "900 K": -152}, "c": {"300 K": -239, "600 K": -160, "900 K": -121}}, "undoped_conductivity_over_relaxation_time_1e18_per_ohm_m_s": {"300 K": 2.7e-05, "600 K": 0.03, "900 K": 0.39}, "undoped_conductivity_over_relaxation_time_by_axis_1e18_per_ohm_m_s": {"a": {"300 K": 1.4e-05, "600 K": 0.017, "900 K": 0.22}, "b": {"300 K": 1.8e-05, "600 K": 0.018, "900 K": 0.22}, "c": {"300 K": 4.8e-05, "600 K": 0.056, "900 K": 0.74}}, "undoped_carriers_of_each_sign_per_cm3": {"300 K": 170000000000000.0, "600 K": 2.2e+17, "900 K": 3.2e+18}, "fermi_level_below_the_valence_band_top_eV": {"300 K": [-0.09, -0.03, 0.04, 0.15], "600 K": [-0.27, -0.15, -0.02, 0.14], "900 K": [-0.36, -0.28, -0.1, 0.12]}, "conductivity_mass_in_electron_masses": {"300 K": [0.56, 0.57, 0.62, 0.84], "600 K": [0.73, 0.73, 0.75, 0.88], "900 K": [0.83, 0.83, 0.84, 0.94]}, "seebeck_mass_in_electron_masses": {"300 K": [1.7, 1.8, 2.1, 2.4], "600 K": [2.2, 2.2, 2.2, 2.2], "900 K": [2.1, 2.1, 2.1, 2.1]}, "highest_power_factor_over_relaxation_time_1e10_W_per_m_K2_s": {"300 K": 22, "600 K": 49, "900 K": 70}, "doping_at_that_power_factor_per_cm3": {"300 K": 3e+20, "600 K": 6e+20, "900 K": 8e+20}, "seebeck_coefficient_at_that_power_factor_microvolt_per_K": {"300 K": 128, "600 K": 160, "900 K": 169}, "gap_of_these_bands_eV": 0.6}, "structure": {"cell": {"a": 3.839, "b": 14.692, "c": 4.066}, "sites": [["Si", "4a", 0, 0.0414, 0], ["Te", "4a", 0, 0.3496, 0.3936]], "relaxed_in": "r²SCAN+rVV10", "starting_structure": "a calculated one from the Alexandria database"}, "ground_state": {"method": "r²SCAN+rVV10", "program": "dft", "energy_above_hull_meV_per_atom": 58, "magnetic_order": "none"}, "notes_on_the_results": {"notes": ["The undoped crystal's own electrons and holes change the coefficient by 10 μV/K or more up to 10¹⁸ per cm³ at 600 K and up to 10¹⁹ at 900 K, and the second set's often at heavier doping and lower temperature too. Those values, of which some even have their sign reversed, hang on the gap, and on giving electrons and holes the same relaxation time. r²SCAN usually makes a gap too narrow. HSE06 gives these bands a gap of 0.91 eV.", "The bands have a gap of 0.60 eV, against a gap of 0.67 eV without spin–orbit coupling.", "Within 0.3 eV of their top, the valence bands have maxima at a point near k = (0, 0.73, 0.1) (4 valleys, in one spin–orbit branch), at a point near k = (0.43, 0.01, 0) (2 valleys, in one spin–orbit branch, 0.07 eV lower) and at a point near k = (0.46, 0, 0) (2 valleys, in one spin–orbit branch, 0.10 eV lower). Here k is in the reciprocal axes of the conventional cell. Valleys with a barrier of under 15 meV between them count as one. Where the coupling parts the spins, a valley that is named for a point may lie beside it."]}, "run_times": {"this_property": ["r²SCAN single point, 2 runs (4 atoms): 3 s (72 k-points) and 5 s (336 k-points) on 4 vCPUs.", "r²SCAN single point with band energies, 2 runs (4 atoms, 216 k-points): 14 s (bands at 51 k-points) and 19 s (bands at 203 k-points) on 4 vCPUs (Intel Xeon).", "r²SCAN+SOC single point with band energies, 4 runs (4 atoms, 189 k-points): from 10 s (bands at 68 k-points) to 20 s (bands at 264 k-points) on 16 vCPUs (AMD EPYC), summing to 59 s.", "BoltzTraP2, band interpolation and Boltzmann transport (4 atoms, 10 bands, 634 irreducible k-points): 33 s on 4 vCPUs (AMD EPYC).", "BoltzTraP2, band interpolation and search for valleys (4 atoms, 10 bands, 634 irreducible k-points): 31 s on 4 vCPUs (AMD EPYC).", "Together these used 23 vCPU-minutes."]}}